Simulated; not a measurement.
{"formula": "Ca2Rh4Sn3", "space_group": "Cmce", "property": "Mössbauer parameters", "of": {"nucleus": "119Sn"}, "method": {"name": "r²SCAN", "program": "dft", "known_error": "In our tests its isomer shifts missed 27 measured ones by 0.12 mm/s on average, and its splittings were typically a quarter off, and too large for tin(II)."}, "notes": ["The parameters are for atoms at rest. Velocities are for the γ ray of 23.87 keV. The splitting has the sign of eQVzz, for the excited level's tabulated quadrupole moment Q of −132 mb (Stone, IAEA, INDC(NDS)-0833, 2021). A site's number counts its element's sites in the structure's order.", "The isomer shift is against CaSnO₃ or SnO₂, from the density at the nucleus by a straight line that is fitted to the measured shifts of 27 sites. How well it ranks similar crystals hasn't been tested.", "Spin–orbit coupling is left out, which can move the gradients at and beside Sn. In our tests it moved some heavy elements' by next to nothing, and Bi's in Bi₂Se₃ by over half.", "Where the asymmetry is near 1, the signs and Vzz's axis say little."], "structure": {"cell": {"a": 6.041, "b": 15.889, "c": 7.373}, "sites": [["Ca", "8f", 0, 0.1007, 0.4191], ["Rh", "8e", 0.25, 0.4306, 0.25], ["Rh", "8f", 0, 0.1728, 0.0226], ["Sn", "4a", 0, 0, 0], ["Sn", "8e", 0.25, 0.2658, 0.25]], "relaxed_in": "r²SCAN", "starting_structure": "a calculated one from the Open Quantum Materials Database"}, "values": {"sites": {"Sn1": {"isomer_shift_mm_per_s": 1.51, "quadrupole_splitting_mm_per_s": 1.27, "Vzz_1e21_V_per_m2": -13.4, "asymmetry": 0.94, "Vzz_axis": "at 35° to its shortest bond (to Rh)"}, "Sn2": {"isomer_shift_mm_per_s": 1.66, "quadrupole_splitting_mm_per_s": -1.03, "Vzz_1e21_V_per_m2": 11.7, "asymmetry": 0.64, "Vzz_axis": "at 90° to its shortest bond (to Rh)"}}, "mean_isomer_shift_mm_per_s": 1.61}, "ground_state": {"method": "r²SCAN", "program": "dft", "energy_above_hull_meV_per_atom": 1, "magnetic_order": "none"}, "notes_on_the_results": {"notes": ["By Löwdin's projections, Sn1's valence shell holds 1.31 s and 2.93 p electrons, of which the p orbital along the axis of Vzz holds 1.01 electrons, and the two across it 0.96 each on average; Sn2's valence shell holds 1.33 s and 2.69 p electrons, of which the p orbital along the axis of Vzz holds 0.80 electrons, and the two across it 0.95 each on average. These counts move charge from anions to cations, so they compare only between sites with like neighbours, and to about 0.03 electron. In our tests an imbalance of under 0.2 electron followed the gradient poorly. In a few test crystals an s electron was worth about +3.6 mm/s of shift, and a p electron −0.4."]}, "run_times": {"this_property": ["r²SCAN single point with electric field gradients, 2 runs (18 atoms): 12 s (240 k-points) and 55 s (576 k-points) on 16 vCPUs.", "r²SCAN single point (18 atoms, 240 k-points): 57 s on 16 vCPUs (Intel Xeon).", "Together these used 33 vCPU-minutes."]}}